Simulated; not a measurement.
{"material": "amorphous Sn₄₆Ga₃₄In₂₀ oxide", "nominal_atomic_percent": {"Ga": 12.45, "In": 7.33, "O": 63.37, "Sn": 16.85}, "how_its_cells_were_made": "The learned potential PET-MAD-S 1.6 cooled 6 melts of about 101 atoms (starting temperature 3400 to 3900 K) at 75 to 86 K/ps, with its pressure corrected to DFT's, to 45% of their starting temperature, and then to 300 K in a few ps. VASP, in r²SCAN+rVV10 without spin, then relaxed each glass's atoms and volume at 0 K. Springs kept the hot anions from pairing. So fast a quench leaves more disorder than a real glass has, and the composition may really crystallise or unmix.", "cell": "Number 2 of 6. One cell's values scatter about the glass's.", "atoms_in_the_cell": {"Ga": 12, "In": 8, "O": 64, "Sn": 17}, "structure": {"method": "A learned potential's quench, last relaxed in r²SCAN+rVV10 by our DFT code.", "cubic_cell_side_angstrom": 10.795, "positions_angstrom": {"Ga": [[4.97, 5.44, 0.8], [4.2, 7.78, 7.13], [6.82, 3.97, 5.68], [10.08, 5.27, 9.59], [3.45, 4.66, 7.78], [9.67, 0.43, 8.99], [5.52, 2.3, 1.56], [3.91, 0.36, 7.88], [5.13, 8.42, 2.58], [9.5, 6.25, 6.4], [7.41, 4.86, 2.63], [1.33, 7.15, 5.62]], "In": [[1.99, 1.58, 2.28], [10.73, 5.89, 2.09], [7.44, 0.13, 0.84], [2.78, 3.18, 10.36], [7.2, 0.35, 4.32], [10.52, 10.5, 4.78], [4.65, 5.73, 4.23], [6.61, 6.0, 8.73]], "O": [[5.04, 7.45, 5.47], [8.52, 6.26, 2.08], [10.0, 4.93, 7.73], [10.6, 7.93, 2.56], [8.54, 9.08, 1.03], [10.59, 1.94, 8.1], [8.82, 9.46, 8.47], [8.17, 1.26, 8.1], [3.53, 8.82, 3.42], [5.96, 4.61, 10.15], [5.13, 6.57, 2.36], [6.39, 1.86, 10.76], [8.81, 7.37, 4.8], [8.94, 10.0, 3.56], [4.2, 7.0, 10.62], [8.66, 6.44, 9.5], [5.4, 9.53, 1.21], [5.79, 4.09, 2.03], [6.55, 7.4, 10.37], [2.33, 7.37, 7.18], [3.75, 1.98, 1.15], [1.88, 10.23, 1.3], [2.22, 3.77, 6.71], [7.64, 6.54, 6.93], [2.64, 5.98, 4.62], [3.22, 4.8, 0.79], [3.26, 1.31, 6.23], [0.34, 10.06, 9.26], [2.18, 4.92, 9.15], [3.7, 9.63, 6.77], [9.27, 0.91, 10.77], [5.61, 8.61, 8.14], [0.06, 4.6, 0.44], [1.02, 10.69, 6.37], [7.1, 9.78, 5.99], [5.62, 1.06, 7.84], [6.83, 9.99, 9.88], [6.71, 8.58, 3.56], [4.61, 0.39, 4.23], [0.2, 5.74, 5.37], [1.61, 0.16, 3.73], [4.82, 4.14, 5.73], [4.13, 3.14, 8.7], [8.61, 3.46, 2.37], [2.95, 3.03, 3.79], [1.33, 8.69, 4.63], [0.51, 2.59, 5.26], [6.7, 1.13, 2.45], [4.03, 10.49, 9.7], [7.04, 3.83, 7.67], [9.05, 1.25, 4.99], [1.86, 6.92, 1.63], [8.74, 3.83, 5.66], [0.32, 4.26, 3.26], [2.36, 1.16, 8.63], [10.54, 7.81, 6.86], [0.41, 6.85, 9.8], [1.23, 1.88, 0.15], [10.64, 1.83, 2.4], [4.64, 6.05, 7.82], [6.44, 2.25, 5.01], [6.79, 5.32, 4.35], [9.09, 3.53, 9.76], [2.37, 8.54, 9.69]], "Sn": [[4.44, 2.28, 4.93], [8.28, 8.28, 10.05], [0.86, 8.26, 8.39], [1.68, 8.69, 2.57], [6.03, 2.79, 9.1], [9.71, 2.84, 3.98], [7.0, 7.79, 5.48], [10.03, 2.67, 0.63], [1.59, 4.28, 4.82], [1.4, 1.82, 6.93], [8.64, 8.16, 2.87], [2.98, 10.19, 4.99], [9.04, 3.15, 7.65], [2.04, 10.63, 10.19], [5.07, 8.8, 10.18], [6.98, 10.36, 7.89], [2.31, 6.41, 10.54]]}}, "density": {"method": "The volume that VASP's r²SCAN+rVV10 gave after the learned potential's quench.", "known_error": "It was 4% from the measured density (root mean square) in 45 oxide glasses and dense films.", "g_per_cm3": 6.33}, "thermal_conductivity": {"method": "Calculated by the harmonic theory of Allen and Feldman, in r²SCAN+rVV10 without spin, by our plane-wave PAW DFT code. That relaxed the cell's atoms again at its volume, to 0.003 eV/Å, and found its force constants by perturbation theory, at 500 eV and Γ. They were interpolated to 4×4×4 wavevectors, with the long-ranged forces of the Born charges. A mode's diffusivity sums its couplings to the others by the heat flux, and we gave that sum's delta function a Gaussian's standard deviation of 1.1 meV, which is four spacings of the lower half of the modes. The modes have Bose–Einstein statistics, and the structure is frozen at every temperature. Anharmonicity, the long free paths of sound waves, any electrons' heat and a film's interfaces are left out.", "known_error": "It usually reads low, and it failed its check on films. For about 55 bulk oxide glasses at room temperature, it gave a median 0.8 of the measured value, and 0.65 to 1.1 for eight in ten. About a quarter of those were measured as diffusivities, which we multiplied by our own heat capacities. For 19 oxide and nitride films the median was 0.8 too, but that range was 0.5 to 1.6, and it predicted the changes between one laboratory's films no better than assuming none. In–Zn and In–Ga–Zn oxides read 0.45 to 0.75, and no oxide of Hf or Zr could be checked. Other temperatures are nearly unchecked, and the cold values can be much lower still, as Si₃N₄'s was at 100 K.", "at_300_k_w_per_m_k": 0.822, "along_x_y_and_z_at_300_k_w_per_m_k": [0.851, 0.818, 0.798], "by_temperature_w_per_m_k": {"100 K": 0.44, "150 K": 0.59, "200 K": 0.695, "250 K": 0.77, "300 K": 0.822, "400 K": 0.887, "500 K": 0.923, "600 K": 0.944}}, "dielectric_response": {"method": "Perturbation theory in r²SCAN+rVV10 by our DFT code, on a shifted 2×2×2 mesh, with the ions' part from the harmonic modes at Γ. One soft mode can dominate that part in a cell.", "known_error": "These weren't themselves checked against measurements. In 356 oxide cells both constants were a median 2% above those of a method in VASP, whose static constant erred by about 25% against measured oxides. That one was 1.6 to 1.8 times too high for five of nine films with much La or Zr, and only 0.4 to 0.6 of the four highest measured constants, those of Nb₂O₅, SrTa₂O₆, LaLuO₃ and a bismuth borate.", "electronic_dielectric_constant": 4.18, "static_dielectric_constant": 14.3, "mean_born_charges_e": {"Ga": 3.09, "In": 3.34, "O": -2.06, "Sn": 4.02}}, "run_times": ["r²SCAN+rVV10 relaxation, perturbation theory with a field and Allen–Feldman sums in our DFT code (101 atoms): 651 s on 16 vCPUs (AMD EPYC)."]}